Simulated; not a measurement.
{"property": "core-level binding energies and their shifts (XPS)", "surface": "amorphous Al₂O₃ with 7.2 OH per nm²", "species": "SiH2 (silylene), adsorbed whole. Its Si is bonded to 1 O of the surface. Within the slab 1 O–H bond opened and 1 O–H bond formed.", "structure_from": "r²SCAN+rVV10 in our DFT code relaxed it, after a search with a learned potential. It's the lowest structure found in which the adsorbate stays whole, but the search also met a lower product of a reaction. In that functional it lies at -2.18 eV from the clean slab and the free adsorbate.", "series": ["Core levels after adsorption of SiHx on amorphous Al₂O₃ with 7.2 OH per nm², changing the number of H", "Core levels after adsorption of SiH2 on hydroxylated amorphous oxides, changing the oxide"], "slab": "The slab was cut from a glass that the learned potential PET-MAD-S 1.6 quenched from the melt, and that r²SCAN+rVV10 relaxed to zero stress. Its lower part is held, and carries three split water molecules. That potential placed the water, and annealed the slab, and r²SCAN+rVV10 then chose among several forms. Here its cell has 36 Al, 61 O, 16 H and Si in all, on 1.11 nm², which makes 0.90 of the added species per nm². This is one patch of 1.1 nm² of one glass, whose sites differ from each other and from other patches'. The clean face is metastable, as a rearranged form of a slab of 111 atoms lies about 1.0 eV lower in r²SCAN+rVV10.", "definition": "A binding energy is the energy that takes one electron out of that atom's core shell, with the other electrons relaxed and the nuclei held, as in the main line of an X-ray photoelectron spectrum (XPS). It counts from the clean face's vacuum level, with the substrate's own lines held where they are on the clean face, as spectra are aligned in practice. A measured spectrum counts from the sample's Fermi level, and so lies several eV lower, so it's the distances between the lines here, the substrate's included, that compare with one. A shift is this line less the other, so that a positive one is a higher binding energy. Its initial-state part is the change in the depth of the shell's Kohn–Sham level without a hole, and its final-state part is the rest, which is negative where the hole is better screened. Satellites, multiplets and vibrations are left out.", "method": "Plane-wave PAW DFT in VASP 6.6.1, in r²SCAN, HSE06 and PBEsol, all on that one structure, with a cutoff of 450 eV, real-space projectors, Gaussian smearing of 0.05 eV, the Γ point, and the Coulomb kernel cut off across the vacuum. The PAW files are Al_GW, O, H and Si_GW. Each energy is the difference of two self-consistent total energies, with and without the hole (ΔSCF). The hole is spherical and has no spin, and the rest of the core is frozen. The runs have no spin. The electron leaves the slab. Our own classical correction turns the thin slab, with a hole in every cell, into a thick solid with one hole. It treats the hole as a charge in a layered dielectric (after Komsa and Pasquarello, Phys. Rev. Lett. 110, 095505, 2013), whose permittivity is the slab's own answer to a field in r²SCAN. With a hole the bands' fillings are held, with few or no empty bands, so VASP's warnings of too few bands and of their order are expected. The energy is minimised until a step gains under 3 meV, or for at most 16 steps (twice, if those still gain over 30), in PBEsol from the ground state's orbitals, and then in each other functional from the last one's. That aims at the state which grows out of the ground state, though where the hole pulls an empty level down, electrons can drift into it. Charges are Bader's, from critic2, and count the hole's own. They're only a rough guide to a shift, since a hole makes its atom's basin swell, and the border between two atoms of one element moves easily. So a species' gain of Bader electrons overstates what the hole draws from the slab, most of all where its atom is bonded to the surface. A bond here is a distance within about 0.4 Å of the sum of two covalent radii.", "scale": "The calculation gives only differences, so each functional is made to match one measured line of each element, which no shift depends on: Si 2p3/2 at 107.1 eV in SiH4 gas (our estimate from the 107.3 eV that Ozaki et al., 2016 give for Si 2p, which we take for the doublet's centre); O 1s at 539.9 eV in H2O gas (as given by Ozaki et al., 2016); Al 2p3/2 at 72.7 eV from the Fermi level in aluminium (as given by Preobrajenski et al., 2021), with HSE06 made to match r²SCAN on AlCl3 gas instead. ", "known_errors": "Our lab check was on OH, water and small molecules on oxides, half of them on TiO₂. r²SCAN missed 14 measured shifts between two lines of one element in one sample by 0.30 eV on average, or 11% of their mean size (HSE06 by 0.31 eV and PBEsol by 0.29 eV), and by 1.1 at most, and had the right sign in 14 of the 14 of 0.2 eV or more. It missed 4 distances between lines of unlike elements by 0.34 eV on average, or 0.16% (HSE06 by 0.26 eV and PBEsol by 0.53 eV), and by 0.5 at most. That met our own marks. It had no case like this one, with such a species on this sort of substrate, so these values' errors may be larger. The scale of Al is set in a metallic crystal, and carries over to other materials less well. On such scales r²SCAN's binding energies of gases were off from measurements by -0.1 to +0.1 eV for Sn, -1.2 to -0.3 eV for Ti, -1.1 to -0.3 eV for Cr, +0.3 to +0.4 eV for Fe and +0.2 to +0.9 eV for Co (at most 0.3%), and no other element was tested. A distance between such a line and another element's has that error too, and shifts between like compounds should be surer. On the molecules by which we chose the PAW files, r²SCAN's shifts differed on average from those of all-electron PySCF, whose whole core relaxes, by 0.18 eV for Si (7%; 6 molecules; 0.11 eV in the final-state part alone), 0.03 eV for O (2%; 8 molecules; 0.05 eV in the final-state part alone) and 0.15 eV for Al (6%; 6 molecules; 0.09 eV in the final-state part alone). In tests on a few insulators and semiconductors, a line moved by 0.03 eV on average and 0.16 at most with the holes twice as far apart, at the same coverage (21 holes, in PBEsol); by 0.03 eV on average and 0.10 at most with a thicker slab (9 holes, in PBEsol); by 0.01 eV on average and 0.08 at most with a finer k-mesh (15 holes, in PBEsol); by 0.03 eV on average and 0.13 at most with a cutoff of 600 eV and exact projectors (9 holes, in r²SCAN). Between our thin slabs of one compound, the distance of the substrate's own lines from each other varies by up to about 0.4 eV (0.7 in SrTiO₃). No shift of a surface species from a free molecule was checked against measurements, and such a one also has the error of the face's vacuum level. The lines are for this coverage, and include the field of the species in the other cells. In three PBEsol tests outside metals, a quarter of the coverage moved a line by 0.14 to 0.37 eV, or 14 to 27% of the species' change to the vacuum level. A line also depends on its structure: bonds 0.02 Å shorter moved one molecule's Hf 4f by 0.22 eV.", "substrate": {"about": "Its own lines are of a hole on one atom near the clean slab's middle, which is only 5 Å under its outermost atoms, moved by their initial-state shifts to the mean of that element's atoms there.", "binding_energy_eV": {"Al 2p3/2": {"r²SCAN": 79.2, "HSE06": 79.16, "PBEsol": 78.93}, "O 1s": {"r²SCAN": 536.03, "HSE06": 535.99, "PBEsol": 536.04}}, "standard_deviation_of_those_atoms'_levels_in_r²SCAN_eV": {"Al": 0.38, "O": 0.44}, "electronic_permittivity_in_the_slab's_middle_in_r²SCAN": 2.8, "change_of_the_vacuum_level_from_the_clean_face's_in_r²SCAN_eV": -0.04}, "lines": [{"line": "Si 2p3/2", "atom": "Si1", "which_is": "Si in SiH2, bonded to 2 H, and to O of the surface", "atoms_like_it_with_itself": 1, "bond_lengths_ang": {"H": [1.51, 1.53], "surface O": [1.86]}, "height_over_the_clean_face's_outermost_heavy_atom_ang": -0.3, "binding_energy_eV": {"r²SCAN": 105.11, "HSE06": 105.16, "PBEsol": 105.18}, "shifts": [{"from": "free SiH2's Si bonded to 2 H", "eV": {"r²SCAN": -3.17, "HSE06": -3.14, "PBEsol": -3.24}, "initial-state_part_in_r²SCAN_eV": -1.17, "final-state_part_in_r²SCAN_eV": -2.0}], "in_r²SCAN": {"bader_charge_without_and_with_the_hole_e": [1.45, 1.24], "species'_gain_of_bader_electrons_with_the_hole": 0.37, "correction_for_the_hole's_images_already_included_eV": 2.92}}, {"line": "O 1s", "atom": "O2", "which_is": "surface O bonded to H and Al, and to Si of the species", "atoms_like_it_with_itself": 1, "bond_lengths_ang": {"H": [0.96], "Al": [1.84], "species Si": [1.86]}, "height_over_the_clean_face's_outermost_heavy_atom_ang": -0.3, "binding_energy_eV": {"r²SCAN": 538.45, "HSE06": 538.37, "PBEsol": 538.41}, "shifts": [{"from": "the substrate's own line", "eV": {"r²SCAN": 2.41, "HSE06": 2.38, "PBEsol": 2.36}, "initial-state_part_in_r²SCAN_eV": 1.69, "final-state_part_in_r²SCAN_eV": 0.72}], "in_r²SCAN": {"bader_charge_without_and_with_the_hole_e": [-1.5, null], "correction_for_the_hole's_images_already_included_eV": 2.9}}, {"line": "O 1s", "atom": "O3", "which_is": "surface O bonded to H and 2 Al", "atoms_like_it_with_itself": 1, "bond_lengths_ang": {"H": [1.0], "Al": [1.79, 1.8]}, "hydrogen_bonds": ["donated to O, 1.71 Å from the H"], "height_over_the_clean_face's_outermost_heavy_atom_ang": -2.5, "binding_energy_eV": {"r²SCAN": 538.14, "HSE06": 538.13, "PBEsol": 538.03}, "shifts": [{"from": "the substrate's own line", "eV": {"r²SCAN": 2.11, "HSE06": 2.14, "PBEsol": 1.99}, "initial-state_part_in_r²SCAN_eV": 1.56, "final-state_part_in_r²SCAN_eV": 0.55}], "in_r²SCAN": {"bader_charge_without_and_with_the_hole_e": [-1.59, -0.94], "correction_for_the_hole's_images_already_included_eV": 2.63}}, {"line": "O 1s", "atom": "O4", "which_is": "surface O bonded to 3 Al", "atoms_like_it_with_itself": 1, "bond_lengths_ang": {"Al": [1.78, 1.8, 1.9]}, "hydrogen_bonds": ["accepted from O, 1.71 Å from the H"], "height_over_the_clean_face's_outermost_heavy_atom_ang": -2.9, "binding_energy_eV": {"r²SCAN": 535.98, "HSE06": 535.93, "PBEsol": 536.05}, "shifts": [{"from": "the substrate's own line", "eV": {"r²SCAN": -0.05, "HSE06": -0.06, "PBEsol": 0.01}, "initial-state_part_in_r²SCAN_eV": -0.11, "final-state_part_in_r²SCAN_eV": 0.06}], "in_r²SCAN": {"bader_charge_without_and_with_the_hole_e": [-1.64, -0.95], "correction_for_the_hole's_images_already_included_eV": 2.63}}], "agreement_of_the_functionals": {"shifts_whose_sign_they_agree_on": 3, "shifts_whose_sign_they_disagree_on": 0, "other_shifts_within_0.1_eV_of_zero_in_one_or_more": 1, "their_mean_span": "0.09 eV, or 5% of the shifts' mean size"}, "clean_face's_top_atoms'_binding_energies_in_r²SCAN_eV": ["O bonded to H and 2 Al, 1.3 Å deep: 537.32", "O bonded to H and 2 Al, 2.4 Å deep: 537.54", "O bonded to H and Al, 0.0 Å deep: 536.31", "O bonded to H and Al, 0.5 Å deep: 537.19", "O bonded to H and 3 Al, 2.9 Å deep: 537.35", "O bonded to 3 Al, 2.8 Å deep: 535.97", "O bonded to 3 Al, 2.8 Å deep: 536.76", "O bonded to 2 Al, 2.5 Å deep: 535.84"], "structure": {"about": "In Å, with z along the outward normal. The atoms with lines are numbered, and the rest of the species and the slab's nearest atoms follow.", "cell_ang": [[10.363, 0.0, 0.0], [-0.074, 10.699, 0.0], [0.0, 0.0, 23.0]], "atoms": ["Si1 0.00 0.00 0.00", "O2 -1.40 1.23 0.05", "O3 1.28 2.70 -2.16", "O4 -1.17 1.84 -2.63", "H 0.57 0.45 1.33", "H -0.79 -1.19 0.56", "H -1.65 1.48 0.94", "H 0.36 2.30 -2.03", "Al -1.96 3.34 -3.15", "Al 0.94 4.37 -2.69", "Al -0.91 0.18 -3.27", "Al 2.16 1.51 -3.20", "Al -2.54 1.44 -1.39", "H -2.54 -2.10 0.41", "O -2.35 -0.24 -2.13", "O -3.04 3.13 -1.60", "H -0.52 7.48 -0.94", "H 1.94 -1.06 -1.50", "O -0.76 4.50 -2.41", "O 3.16 2.56 -4.17", "O -1.94 0.27 -4.79", "O 0.95 0.46 -3.78", "O -3.26 -2.32 -0.19", "O -4.08 0.56 -0.69", "O -1.60 3.52 -5.02", "O 1.15 4.60 -4.42", "O 2.17 5.52 -2.11", "O 3.72 0.88 -2.49", "O -4.08 2.05 -3.78", "O -0.33 7.04 -1.78"]}, "run_times": ["the ground state of a slab in VASP, in PBEsol and then r²SCAN and then HSE06, with its answer to a field (114 atoms): 668 s on 16 vCPUs (AMD EPYC).", "a core hole of a slab in VASP, in PBEsol and then r²SCAN and then HSE06, 4 runs (114 atoms): 381 to 444 s each on 16 vCPUs (AMD EPYC, Intel Xeon)."]}